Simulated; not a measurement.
{"formula": "Cs3Cu2I5", "space_group": "Pnma", "property": "an insulator's quasiparticle gap, with spin–orbit coupling", "method": {"name": "G₀W₀ with spin–orbit coupling, starting from the crystal as relaxed in r²SCAN+rVV10", "program": "dft", "run_in": "G₀W₀ with spin–orbit coupling", "as_run": ["G₀W₀ from r²SCAN, by the DFT code, on the structure that r²SCAN+rVV10 relaxed in the DFT code, with the screening's full dependence on frequency and without phonons. Each band edge is then moved as spin–orbit coupling moves it in r²SCAN."], "by_quantity": ["band gap, least direct gap: G₀W₀ from r²SCAN, plus r²SCAN's shift by spin–orbit coupling"], "in_general": "One step of many-body perturbation theory corrects the band edges, usually r²SCAN's. With elements beyond Ni, each then moves as spin–orbit coupling moves it in r²SCAN. Excitons and phonons are left out. On 23 heavy-atom crystals it missed measured gaps by 0.2 eV on average and 0.9 at worst, mostly too wide. Beyond those, CsF's was 0.8 too narrow. Those tests extrapolated the basis, where this calculation takes the DFT code's correction for it, and their errors needn't hold where compact d or f levels form a band edge. The DFT code calculates the quasiparticle levels, and r²SCAN's with and without the coupling. Our own scripts extrapolate the first in k-points, apply the DFT code's correction for the incomplete basis, interpolate them onto the crystal's denser bands, and add the coupling's effect.", "caveats": ["No parameter was fitted to measurement, but r²SCAN is G₀W₀'s usual start here because it came nearest to measured gaps in tests, which may have included this crystal."]}, "notes": ["G₀W₀ from r²SCAN, by the DFT code, on the structure that r²SCAN+rVV10 relaxed in the DFT code, with the screening's full dependence on frequency and without phonons. Each band edge is then moved as spin–orbit coupling moves it in r²SCAN."], "caution": "Some of these results are doubtful; see the notes after them.", "structure": {"cell": {"a": 10.089, "b": 11.576, "c": 14.145}, "sites": [["Cs", "4c", 0.0887, 0.25, 0.0505], ["Cs", "8d", 0.0521, 0.5107, 0.3224], ["Cu", "4c", 0.2118, 0.25, 0.4548], ["Cu", "4c", 0.2409, 0.25, 0.6268], ["I", "4c", 0.1593, 0.25, 0.7938], ["I", "4c", 0.2957, 0.25, 0.2841], ["I", "4c", 0.4615, 0.25, 0.0116], ["I", "8d", 0.1938, 0.5589, 0.0497]], "relaxed_in": "r²SCAN+rVV10", "starting_structure": "a measured one from the Crystallography Open Database"}, "values": {"band_gap_by_G₀W₀_plus_r²SCAN's_shift_by_spin–orbit_coupling_in_eV": 4.52, "least_direct_gap_by_G₀W₀_plus_r²SCAN's_shift_by_spin–orbit_coupling_in_eV": 4.52, "excess_of_the_least_direct_gap_over_the_band_gap_by_G₀W₀_plus_r²SCAN's_shift_by_spin–orbit_coupling_in_eV": 0}, "notes_on_the_results": {"notes": ["Band gap in G₀W₀, with spin–orbit coupling: 4.52 eV, direct, at Γ. Other k-points, in another valley or along a flat band, lie so near an edge in energy that whether the gap is direct is too close to tell. Without the coupling the band gap is 4.61 eV. The steps and the error that follow are of that gap.", "In r²SCAN without rVV10, G₀W₀'s two edge states lie 3.02 eV apart. With bare exact exchange in place of r²SCAN's exchange and correlation they would lie 12.4 eV apart, so screening takes back 7.8 eV. The quasiparticles' weights Z are 0.74 at the top and 0.83 at the bottom.", "Convergence: 4 k-points, with the screening and the empty bands cut off at 100 eV, give an unconverged 4.07 eV between the final edge states. Extrapolating the mesh, from 2 and 4 points, changes that by −0.01 eV. The DFT code's own correction for the incomplete basis, taken from two further runs on that finer mesh, one without it and one with it and with the program's own choice of bands and screening cutoff, changes those states' separation by +0.54 eV. The numerical error is about ±0.25 eV, mostly from the basis. That error's share from the basis isn't measured for this crystal, but is taken as 40% of the correction, and at least 0.25 eV.", "The compact d levels of Cu converge very slowly with the basis in GW, so where they form a band edge, the gap rests on the DFT code's correction for that basis, and may be off by a few tenths of an eV."], "on_the_method": {"caveats": ["The compact d levels of Cu converge very slowly with the basis in GW, so where they form a band edge, the gap rests on the DFT code's correction for that basis, and may be off by a few tenths of an eV.", "The numerical error is about ±0.25 eV, mostly from the basis. That error's share from the basis isn't measured for this crystal, but is taken as 40% of the correction, and at least 0.25 eV."], "uncertainty_of_the_calculation": {"band gap": "0.25 eV"}}}, "run_times": {"this_calculation": ["G₀W₀@r²SCAN quasiparticle energies with their ground state, 2 runs (40 atoms, 4,051 bands, 100 eV screening cutoff): 4.8 min (2 k-points) and 6.4 min (4 k-points) on 60 vCPUs.", "G₀W₀@r²SCAN quasiparticle energies without the basis correction, with their ground state (40 atoms, 4 k-points, 4,051 bands, 100 eV screening cutoff): 3.0 min on 60 vCPUs (Intel Xeon).", "G₀W₀@r²SCAN quasiparticle energies with the basis correction, with their ground state (40 atoms, 4 k-points, 2,216 bands, 100 eV screening cutoff): 1.8 min on 60 vCPUs (Intel Xeon).", "r²SCAN single point (40 atoms, 8 k-points): 34 s on 4 vCPUs (AMD EPYC).", "r²SCAN single point (40 atoms, 24 k-points): 25 s on 16 vCPUs (AMD EPYC).", "r²SCAN single point with band energies, 2 runs (40 atoms, 8 k-points): 17 s (bands at 5 k-points) and 63 s (bands at 42 k-points) on 16 vCPUs (AMD EPYC).", "r²SCAN+SOC single point with band energies (40 atoms, 8 k-points, with a search for the band edges over many further k-points): 2.4 min on 16 vCPUs (AMD EPYC).", "Together these used 17 vCPU-hours."]}}